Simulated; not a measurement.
{"formula": "BaCu2TiS4", "space_group": "I222", "property": "band gap", "method": {"name": "HSE06, without phonons or spin–orbit coupling, but for the values that name the coupling", "program": "dft", "known_error": "In our tests on nine compounds of Cu with an early transition metal, HSE06 was usually too wide, by 0.3 eV on average, and in two such oxides of Ag it was within 0.25."}, "notes": ["Coordinates of k are in the reciprocal axes of the conventional cell."], "caution": "The crystal's structure or ground state is in some doubt; see the notes after the results.", "structure": {"cell": {"a": 6.009, "b": 7.464, "c": 8.24}, "sites": [["Ba", "2a", 0, 0, 0], ["Cu", "4j", 0, 0.5, 0.1506], ["Ti", "2c", 0, 0, 0.5], ["S", "8k", 0.2117, 0.1751, 0.667]], "relaxed_in": "r²SCAN", "starting_structure": "a calculated one from the Alexandria database"}, "values": {"band_gap_eV": 1.7, "gap_type": "direct", "valence_top_at": "zone-boundary point k = (0, 0, 1)", "conduction_bottom_at": "zone-boundary point k = (0, 0, 1)", "least_direct_gap_eV": 1.7, "band_gap_with_spin_orbit_eV": 1.7}, "ground_state": {"method": "r²SCAN", "program": "dft", "energy_above_hull_meV_per_atom": 90, "band_gap_eV": 0.87, "magnetic_order": "none"}, "notes_on_the_results": {"notes": ["Spin–orbit coupling doesn't change the gap in r²SCAN on this structure, and so is taken not to change HSE06's.", "The remaining notes are on the crystal's structure and ground state.", "The crystal lies 90 meV per atom above another structure of this formula, one from our own calculations in space group Ama2."]}, "run_times": {"this_property": ["HSE06 single point with band energies (8 atoms, 5×5×5 k-mesh, bands at 6 k-points): 35 s on 16 vCPUs (AMD EPYC).", "r²SCAN+SOC single point with band energies (8 atoms, 96 k-points, with a search for the band edges over many further k-points): 28 s on 16 vCPUs (AMD EPYC).", "Together these used 17 vCPU-minutes.", "Of these, the runs added for a study of the band edges with spin–orbit coupling (methods run: r²SCAN+SOC) used 7.5 vCPU-minutes.", "A calculation may also rest on runs that weren't added for it."]}}